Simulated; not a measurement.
{"material": "amorphous Sb₂₉Ge₈Se₅₃Te₁₀", "nominal_atomic_percent": {"Ge": 8.0, "Sb": 29.0, "Se": 53.0, "Te": 10.0}, "how_its_cells_were_made": "A learned potential (a NEP) cooled 6 melts of about 100 atoms (starting temperature 1200 K) at 0.7 K/ps, under 0.3 GPa, and another, PET-MAD, annealed them. VASP, in r²SCAN+rVV10 without spin, then relaxed each glass's atoms and volume at 0 K. The melts were cooled under a load, which was chosen to bring six trial glasses near their measured densities. So fast a quench leaves more disorder than a real glass has, and the composition may really crystallise or unmix.", "cell": "Number 4 of 6. One cell's values scatter about the glass's.", "atoms_in_the_cell": {"Ge": 8, "Sb": 30, "Se": 54, "Te": 10}, "structure": {"method": "A learned potential's quench, last relaxed in r²SCAN+rVV10 by our DFT code.", "cubic_cell_side_angstrom": 14.722, "positions_angstrom": {"Ge": [[0.8, 3.09, 12.08], [10.54, 10.4, 9.83], [8.8, 4.76, 13.97], [3.33, 8.84, 9.68], [4.53, 12.19, 8.46], [11.96, 11.08, 2.26], [11.74, 14.12, 0.05], [11.09, 8.01, 12.23]], "Sb": [[14.21, 6.29, 13.16], [8.55, 11.17, 3.72], [2.73, 0.48, 1.57], [4.81, 1.96, 4.86], [6.69, 10.41, 0.28], [11.73, 2.79, 7.04], [3.89, 3.95, 10.48], [11.86, 12.78, 7.98], [9.45, 1.69, 0.93], [0.14, 0.74, 8.13], [8.02, 2.65, 6.74], [14.15, 9.35, 10.23], [6.93, 14.55, 9.5], [4.51, 13.77, 12.5], [0.69, 3.59, 0.95], [0.4, 12.14, 3.66], [0.63, 5.35, 5.92], [7.06, 10.26, 7.11], [1.66, 11.46, 12.76], [2.01, 9.65, 6.49], [0.76, 1.57, 4.63], [11.43, 5.27, 4.62], [3.4, 8.64, 1.53], [13.07, 0.16, 11.47], [7.89, 4.75, 3.47], [13.41, 8.45, 4.05], [8.33, 8.08, 12.04], [5.64, 5.93, 14.59], [6.16, 6.34, 8.54], [9.63, 2.75, 10.24]], "Se": [[8.03, 10.6, 12.8], [1.84, 13.51, 5.52], [0.89, 0.9, 11.09], [7.01, 14.13, 12.09], [11.79, 10.33, 11.88], [9.46, 5.09, 11.73], [7.47, 13.51, 0.68], [6.55, 0.55, 6.22], [9.86, 12.66, 9.65], [2.42, 11.55, 0.47], [9.1, 6.55, 4.95], [0.28, 0.02, 2.21], [8.97, 11.94, 6.13], [12.55, 12.71, 3.88], [13.44, 3.67, 13.04], [8.93, 8.72, 9.51], [2.43, 2.9, 13.79], [6.13, 4.39, 5.37], [4.3, 14.45, 9.3], [14.48, 10.77, 5.97], [12.04, 7.29, 14.27], [5.13, 12.68, 0.3], [4.79, 8.31, 7.59], [2.41, 11.16, 8.83], [13.35, 0.6, 5.86], [4.11, 11.34, 11.81], [13.68, 12.85, 9.93], [12.44, 6.49, 2.61], [4.26, 4.64, 8.03], [1.42, 4.79, 10.55], [10.81, 11.95, 0.41], [2.81, 2.98, 2.47], [6.88, 3.46, 14.3], [13.25, 2.55, 9.12], [11.62, 0.74, 1.99], [4.76, 10.28, 3.07], [1.23, 7.95, 8.42], [8.08, 6.89, 0.17], [0.95, 6.14, 0.66], [11.98, 10.13, 7.97], [10.23, 0.47, 13.32], [6.43, 11.27, 9.51], [1.14, 8.91, 12.29], [4.89, 8.74, 14.05], [10.16, 4.55, 8.5], [14.24, 3.89, 4.06], [10.01, 0.94, 7.78], [13.94, 9.85, 1.8], [10.57, 4.02, 0.63], [5.1, 11.8, 6.21], [10.42, 9.45, 3.08], [13.88, 13.96, 13.77], [7.04, 2.51, 9.68], [6.05, 1.63, 2.55]], "Te": [[4.72, 6.26, 2.53], [3.8, 13.91, 3.94], [5.22, 6.33, 11.22], [9.51, 2.51, 4.2], [7.35, 14.14, 3.13], [2.1, 2.48, 7.16], [1.41, 7.55, 4.18], [6.78, 8.88, 3.91], [12.56, 6.96, 10.32], [12.91, 6.57, 6.73]]}}, "density": {"method": "The volume that VASP's r²SCAN+rVV10 gave after the learned potential's quench.", "known_error": "It was about 4% under the measured density in 32 chalcogenide glasses and films.", "g_per_cm3": 5.09}, "thermal_conductivity": {"method": "Calculated by the harmonic theory of Allen and Feldman, in r²SCAN+rVV10 without spin, by our plane-wave PAW DFT code. That relaxed the cell's atoms again at its volume, to 0.003 eV/Å, and found its force constants by perturbation theory, at 300 eV and Γ. They were interpolated to 4×4×4 wavevectors, with the long-ranged forces of the Born charges. A mode's diffusivity sums its couplings to the others by the heat flux, and we gave that sum's delta function a Gaussian's standard deviation of 0.33 meV, which is four spacings of the lower half of the modes. The modes have Bose–Einstein statistics, and the structure is frozen at every temperature. Anharmonicity, the long free paths of sound waves, any electrons' heat and a film's interfaces are left out.", "known_error": "It usually reads low, and it failed its check on changes. For about 35 chalcogenide glasses and films at room temperature, it gave a median of about 0.75 of the measured value, and 0.6 to 1.15 for eight in ten. Most bulk selenides read about 0.7, as did Ge₂Sb₂Te₅, the best-measured film, while one laboratory's films and two Te-rich glasses mostly read high. It followed the changes among bulk Ge–Ga–Se glasses, but among like tellurides it did worse than assuming none. Other temperatures are unchecked, and many such glasses soften or crystallise below 600 K.", "cautions": ["Some of these results are doubtful; see the notes after them."], "at_300_k_w_per_m_k": 0.168, "along_x_y_and_z_at_300_k_w_per_m_k": [0.163, 0.171, 0.171], "by_temperature_w_per_m_k": {"100 K": 0.153, "150 K": 0.162, "200 K": 0.166, "250 K": 0.167, "300 K": 0.168, "400 K": 0.169, "500 K": 0.17, "600 K": 0.17}, "notes_on_the_results": {"cautions": ["In this cell, some interpolated modes away from Γ are imaginary, and are left out."]}}, "dielectric_response": {"method": "Perturbation theory in r²SCAN+rVV10 by our DFT code, on one shifted k-point, with the ions' part from the harmonic modes at Γ. One soft mode can dominate that part in a cell.", "known_error": "These weren't checked against measurements, and defect levels in a quenched cell's gap can inflate them. In 99 chalcogenide cells the electronic constant was a median 6% above that of a method in VASP, and the static one 9%.", "electronic_dielectric_constant": 10.7, "static_dielectric_constant": 26.7, "mean_born_charges_e": {"Ge": 2.48, "Sb": 3.25, "Se": -1.95, "Te": -1.18}}, "run_times": ["r²SCAN+rVV10 relaxation, perturbation theory with a field and Allen–Feldman sums in our DFT code (102 atoms): 2,661 s on 16 vCPUs (AMD EPYC)."]}